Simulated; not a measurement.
{"formula": "Sc2PTe", "space_group": "R3m", "property": "optical response and colour of a metal", "method": {"name": "r²SCAN", "program": "dft", "known_error": "In our tests on 21 metals, its reflectance near 633 nm missed the measured one by 4 percentage points in the median, but by 19 to 28 in copper, TiN and AuAl₂, and in an earlier test by 38 in VN."}, "notes": ["The spectrum is that of independent particles, without local fields or spin–orbit coupling. The free electrons' damping isn't calculated, but taken as 0.1 eV. The transitions between bands are smeared by 0.1 eV, and their lifetimes, which would smooth peaks and dips, are left out.", "A reflectance is a flat surface's at normal incidence, and the colour is that of its mirror reflection in daylight. They and ε are means over polarisations. The film is free-standing and has that mean ε, and the sunlight is AM1.5G. The sphere is far smaller than the wavelength, and a value for a range is a mean over photon energy. The dip is the lowest clear local minimum from 390 to 750 nm, and its place is only rough.", "The lowest plasmon is taken as the first energy at which ε₁ rises through zero with an ε₂ under 2, or under 5 if that zero is sharp. The strongest peak of energy loss can lie far higher."], "caution": "The crystal's structure or ground state is in some doubt; see the notes after the results.", "structure": {"cell": {"a": 3.862, "c": 20.388}, "sites": [["Sc", "3a", 0, 0, 0], ["Sc", "3a", 0, 0, 0.1958], ["P", "3a", 0, 0, 0.5955], ["Te", "3a", 0, 0, 0.7653]], "relaxed_in": "r²SCAN", "starting_structure": "a calculated one from the Alexandria database"}, "values": {"unscreened_plasma_energy_of_free_electrons_eV": 2.99, "least_unscreened_plasma_energy_over_polarisations_eV": 1.4, "polarisation_of_plasmon_and_onset": "across c", "lowest_plasmon_eV": 0.87, "interband_onset_eV": 0.94, "width_of_clear_window_above_plasmon_eV": 0.06, "reflectance_percent": {"450 nm": 40, "550 nm": 38, "633 nm": 37, "650 nm": 39}, "permittivity_at_633_nm": {"ε1": 7.8, "ε2": 11}, "dip_in_reflectance": {"wavelength_nm": 610, "reflectance_percent": 35}, "interband_ε2": {"0.5 eV": 0.0, "0.75 eV": 0.06, "1 eV": 2.4, "1.25 eV": 7.0, "1.5 eV": 10, "2 eV": 11, "3 eV": 10, "5 eV": 7.9}, "colour_CIELAB": {"L*": 68, "a*": -1, "b*": -3, "C*": 3}, "sunlight_absorbed_by_an_opaque_piece_percent": 60, "daylight_through_a_10_nm_film_percent": 35, "width_of_hyperbolic_range_eV": 0.46, "absorption_of_a_small_sphere_in_water_um2_per_um3": {"400 to 700 nm": 12, "700 to 1350 nm": 4.1}, "mean_interband_ε2_from_800_to_2500_nm": 3.9}, "ground_state": {"method": "r²SCAN", "program": "dft", "energy_above_hull_meV_per_atom": 78, "magnetic_order": "none"}, "notes_on_the_results": {"notes": ["The free electrons' plasma energy is 2.99 eV (3.5 across c and 1.4 along c). The plasmon is given for light polarised across c, where the crystal conducts best. With the transitions between bands, the lowest plasmon lies at 0.87 eV, where that polarisation's ε₁ rises through zero and ε₂, with the free electrons' part, is 2.3. With such a loss a zero counts only if its width is under a fifth of its energy, and this one's width is 0.10 eV, which depends on the assumed damping. By axis, the lowest plasmons are: 0.87 eV across c and none under 8 eV (a zero at 0.31 eV is too damped) along c.", "Up to 8 eV, the mean ε₂ of the transitions between bands has local peaks of 14 at 1.8 eV, 13 at 2.6 eV, 13 at 3.8 eV and 8.0 at 7.0 eV. For light polarised across c, the ε₂ of the transitions between bands first reaches 1 at 0.94 eV. It stays under 1 from the plasmon up to 0.94 eV, which is a clear window of 0.06 eV, less than the transitions are smeared by.", "At 633 nm, by axis, ε is 5.2 + 8.1i across c and 13 + 18i along c. Depending on the polarisation, it reflects 32% across c and 47% along c, a contrast of 14 points by the unrounded values.", "Between 0.5 and 5 eV, a small sphere of it in water absorbs with its most prominent peak at 0.81 eV, where its cross-section for each volume is 23 μm² per μm³ and ε is −3.2 + 2.5i for the polarisation that absorbs most. By 5 eV that cross-section has risen further, to 51. The sphere's plasmon needs ε₁ near −3.5 and a small ε₂.", "From 0.36 eV to 0.82 eV the crystal is hyperbolic: ε₁ is negative for one polarisation and positive for another, and in both larger in size than ε₂. The loss matters least at 0.53 eV, where ε is −29 + 8.1i across c and 12 + 1.3i along c. Its lower end is set by the positive ε₁, and just beyond it ε is 3.5 + 4.2i along c. Its upper end is set by the negative ε₁, and just beyond it ε is −2.1 + 2.4i across c.", "The remaining notes are on the crystal's structure and ground state.", "The crystal lies 78 meV per atom above another structure of this formula, one built by analogy with a form of Sc₂CTe, in space group P6_3/mmc."]}, "run_times": {"this_property": ["r²SCAN single point with independent-particle optics (4 atoms, 864 k-points, 58 bands, k·p interpolation between the k-points): 52 s on 4 vCPUs (Intel Xeon)."]}}